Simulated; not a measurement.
{"formula": "Ca2Al2O5", "space_group": "Ima2", "property": "point defect", "of": {"defect": "Cl on O's site", "site": ["O", "8c", 0.1412, 0.0562, 0.4792]}, "method": {"name": "r²SCAN supercell at one k-point, searched from several starting structures in PBEsol, corrected for its size, and set against HSE06's band edges, with the energies of the states that are stable or nearly so from a larger supercell of 216 atoms", "program": "VASP 6.6.1, with our DFT code for the band edges and the permittivity, and pydefect 0.10.1 for the correction", "known_error": "Twenty donors' levels were 0.15 eV from measured ones on average, but the seven deeper than 0.1 eV were 0.4 off and the worst 1.4; formation energies were 0.5 eV off for Schottky and Frenkel pairs, nearly all in halides, and a like calculation of neutral oxygen vacancies was 0.8 eV off; those tests had no larger supercell."}, "notes": ["Only the nearest neighbours are listed, so longer bonds may be left out. An element's sites are numbered in the order in which the structure lists them. HSE06 often makes so wide a gap too narrow, by a few tenths of an eV or, in the widest, by over 2 eV, so levels may lie further from one edge or both than is given, and one just inside the true gap may be missed. The edges' error also passes into the formation energies of charged states, and of those with a shallow or localised carrier.", "The remaining notes are on the crystal's structure and ground state.", "The measured crystal that matches it was made under high pressure, and may be only metastable at normal pressure.", "The gap in r²SCAN is typically 20 to 30% too narrow, by our tests."], "caution": "Some of these results are doubtful; see the notes after them.", "values": {"host_band_gap_eV": 5.3, "stable_charges": null, "transition_levels": [{"charges": "+1/0", "above_valence_band_eV": null, "below_conduction_band_eV": null}], "formation_energy_with_fermi_level_at_valence_band_top_eV": {"+1": -0.31, "0": null}, "formation_energy_with_fermi_level_in_mid_gap_eV": 2.34, "growth_for_these_energies": {"favours_the_defect": "most", "chemical_potentials_from_elements_at_0_K_eV": {"Cl": -4.54, "O": -5.56}, "in_equilibrium_with": ["solid CaO from the Materials Project", "solid CaAl₂ from the Materials Project", "solid Ca₆Al₇O₁₆Cl from the Materials Project"]}}, "structure": {"cell": {"a": 14.374, "b": 5.404, "c": 5.228}, "sites": [["Ca", "8c", 0.1074, 0.0245, 0], ["Al", "4a", 0, 0, 0.4936], ["Al", "4b", 0.25, 0.5744, 0.0427], ["O", "4b", 0.25, 0.6365, 0.3791], ["O", "8c", 0.0104, 0.7477, 0.2447], ["O", "8c", 0.1412, 0.0562, 0.4792]], "relaxed_in": "r²SCAN", "starting_structure": "a measured one from the Crystallography Open Database"}, "ground_state": {"method": "r²SCAN", "program": "our DFT code", "energy_above_hull_meV_per_atom": 0, "magnetic_order": "none"}, "notes_on_the_results": {"notes": ["Charges from +1 to −1 were calculated, in a supercell of 90 atoms whose images lie 11.0 Å apart. There, at one mean-value k-point, away from Γ, VASP relaxed 38 defect structures with PBEsol, and then, with r²SCAN, the best at each charge that the defect held. A relaxation stops, often at its first step in the second functional, once it is predicted to gain under 4 meV more in the first or 8 meV in the second, and that gain is counted. One that runs out of steps may have up to 50 meV left. The size correction (after Kumagai and Oba) uses a static permittivity of 9.8 to 14.3 by axis. Each of three sites of O had its own search through the charges. The numbers here are for the site O3, on which the defect costs least in PBEsol at a charge of +1.", "Aligned by the mean electrostatic potential, HSE06's valence-band top lies 0.80 eV below r²SCAN's, and its conduction-band bottom 0.18 eV above r²SCAN's, whose gap is 4.33 eV with the supercell's settings. Unless it is said below, a deep level stays put while those edges move, so its depth changes by that edge's shift.", "With r²SCAN, VASP also relaxed the states that are stable or nearly so in a larger supercell, of 216 atoms whose images lie 14.4 Å apart, and corrected them likewise. That changed their energies by −0.07 eV at +1 and +0.15 eV at −1. The results include those changes, while the structures and any other state's energy are the first cell's. Counting from the valence-band top, the first cell alone gave (+1/−1) unsettled at 4.73 eV.", "The level (+1/0) isn't settled: at a charge of 0, the search for a trapped electron found only one that has at most a quarter of its orbital on any one atom, and whose depth this method can't give. Such a carrier can still be a small polaron that one atom shares with its neighbours. By r²SCAN or r²SCAN+rVV10, with the self-interaction taken out, most that we examined had over two thirds of their orbital on seven atoms.", "At a charge of +1, it has 2 Al at 2.11 to 2.65 Å and 3 Ca at 2.52 to 3.03 Å, where O had 2 Al at 1.75 to 2.05 Å and 3 Ca at 2.32 to 2.77 Å, and lies 0.4 Å off the site. At a charge of −1, it has 2 Al at 2.12 to 2.70 Å and 3 Ca at 2.59 to 2.99 Å, where O had 2 Al at 1.75 to 2.05 Å and 3 Ca at 2.32 to 2.77 Å, and lies 0.5 Å off the site.", "The levels on the other sites are only for information, and are from r²SCAN's energies in the first supercell, counted from HSE06's valence-band top. On O2 it costs 1.16 eV more in mid-gap, and has (+1/−1) unsettled at 4.70 eV. On O1 it costs 1.60 eV more in mid-gap, and has (+1/−1) unsettled at 3.80 eV. So a lower state on another site may have been missed.", "These further numbers aren't settled. A state at a charge of 0 isn't counted, since a carrier might trap itself more deeply. If it is counted, then by r²SCAN's own states, at +1, 0 and −1, (+1/0) lies 0.46 eV below the conduction-band bottom, and (0/−1) lies 0.46 eV below the conduction-band bottom. At a charge of 0 the search for a trapped electron found one that is bound by 0.80 eV, but only 19% of it lies on its leading atom. The distortion that traps the electron costs 2.21 eV, so that its light would peak at 2.28 eV.", "At a charge of −1, but for the move of the conduction-band bottom to HSE06's, electrons are bound hardly more deeply than in the perfect crystal, if at all, and may lie on the host. So that charge isn't counted. Whether a charge more negative than 0 is stable isn't known, since that turns on an energy that this method can't give.", "These numbers aren't settled, and are only for information. The charges that came out stable are +1 and −1. With the Fermi level at the valence-band top, the formation energy came out at 4.94 eV or less at a charge of 0 and 9.37 eV at −1. A bound isn't a run's energy, but that of the next charge with a weakly bound carrier added. Counted from the valence-band top, the runs put the level (+1/−1) at 4.84 eV.", "Cl₂ and O₂ are taken as no richer than at 1000 K and 1 bar, and all else is at 0 K. With the Fermi level less than 0.31 eV above the valence-band top its energy is below zero, so it would form until it had pushed the Fermi level back."]}, "run_times": {"this_property": ["Our DFT code, r²SCAN single point (18 atoms, 72 k-points): 12 s on 4 vCPUs (AMD EPYC).", "Our DFT code, HSE06 single point with band energies (18 atoms, 32 k-points, bands at 2 k-points): 44 s on 16 vCPUs (AMD EPYC).", "Our DFT code, r²SCAN single point with band energies (18 atoms, 128 k-points, bands at 4 k-points): 16 s on 4 vCPUs (AMD EPYC).", "Our DFT code, r²SCAN DFPT Γ-point phonons, permittivity and Born charges with their ground state (18 atoms, 72 k-points, further k-points of its own for the field's response): 36 s on 16 vCPUs (AMD EPYC).", "pydefect, finite-size charge corrections, 47 runs: 2 to 4 s each on 4 vCPUs (AMD EPYC), summing to 2.0 min.", "Its runs, timed or not, include those on the perfect crystal, and any on an element, but not those behind its hull of competing phases."]}}